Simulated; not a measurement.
{"formula": "SmScO3", "space_group": "Pnma", "property": "the elastic constants, and the bulk, shear and Young's moduli", "method": {"name": "small strains, starting from the crystal as relaxed in vdW-DF-cx", "program": "VASP 6.6.1", "run_in": "vdW-DF-cx", "as_run": ["VASP strained the relaxed crystal, in vdW-DF-cx."], "in_general": "The cell is strained slightly along each independent direction, its atoms are relaxed, and the elastic constants are read from the stresses, in the ground state's own method and magnetic order. The moduli are Hill's means for a dense polycrystal at 0 K. They say how a perfect crystal gives at first, and nothing of when it yields or breaks. Our DFT code, VASP or ABINIT gives the forces and stresses, and our own scripts fit the constants to them. Outside our DFT code they also relax the atoms, and they correct VASP's stress for its cutoff.", "caveats": ["Our PAW files hold the 4f electrons of Sm in the core, as those of a trivalent ion, so its 4f moments and levels are left out unless a method treats that shell by name."]}, "notes": ["VASP strained the relaxed crystal, in vdW-DF-cx."], "structure": {"cell": {"a": 5.76, "b": 7.93, "c": 5.495}, "sites": [["Sm", "4c", 0.061, 0.25, 0.4825], ["Sc", "4a", 0, 0, 0], ["O", "4c", 0.455, 0.25, 0.6162], ["O", "8d", 0.1971, 0.5609, 0.6949]], "relaxed_in": "vdW-DF-cx", "starting_structure": "a measured one from the Crystallography Open Database"}, "values": {"bulk_modulus_in_GPa": 175, "shear_modulus_in_GPa": 87, "Young's_modulus_in_GPa": 224}, "notes_on_the_results": {"notes": ["Elastic constants in GPa (atoms relaxed under strains of about 1%, x along a and y in the plane of a and b): C₁₁ = 305, C₁₂ = 119, C₁₃ = 133, C₂₂ = 258, C₂₃ = 114, C₃₃ = 287, C₄₄ = 85.5, C₅₅ = 85.1, C₆₆ = 106.", "A polycrystal, by Hill's mean: bulk modulus 175 GPa, shear modulus 87.0 GPa, Young's modulus 224 GPa, Poisson's ratio 0.29."]}, "run_times": {"this_calculation": ["The learned potential PET-OMat, finite-difference Hessian to precondition DFT's relaxation, 7 runs (20 atoms): 10 to 15 s each on 4 vCPUs (Intel Xeon), summing to 84 s.", "VASP, vdW-DF-cx relaxation in a fixed cell for the elastic constants, 7 runs (20 atoms, 72 k-points): from 2.5 min (2 steps) to 8.7 min (3 steps) on 32 vCPUs, summing to 28 min.", "Together these used 15 vCPU-hours."]}}